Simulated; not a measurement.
{"formula": "ScRhSi2", "space_group": "Pnma", "property": "Seebeck coefficient against doping and temperature", "of": {"carriers": "electrons"}, "method": {"name": "Boltzmann equation at a constant relaxation time, on r²SCAN's bands with spin–orbit coupling", "program": "The DFT code and BoltzTraP2 26.3.1", "known_error": "In our tests on six undoped semimetals at 300 K, it had the wrong sign in four, and missed the measured coefficients by 9 to 177 μV/K. In later tests with the DFT code on ScAs and WSi₂, whose bands overlap by over 1 eV, it had the right signs, and missed their small coefficients by up to 7 μV/K. Our only test on a doped crystal whose bands overlap by over 0.1 eV in r²SCAN was Cu₃SbSe₄, which is really a semiconductor, and there it missed measured coefficients by up to 340 μV/K. Our checks add no k-points between the lines that a note describes, so a value can occasionally be off by several times what they show, above all where many bands cross near an edge, as in a supercell."}, "notes": ["Each mass is that of one parabolic band with as many electrons and the same conductivity or Seebeck coefficient. Those are of the electrons alone, and count the undoped crystal's own among them.", "The values without an axis are for grains of all orientations side by side.", "While one sign of carrier conducts, the coefficient depends on how the relaxation time changes with energy, and not on its length. The second set of values has scattering in proportion to the density of states, which in doped crystals missed measurements by more, nearly always falling short, and sometimes had the wrong sign. Among undoped semimetals it had the measured sign in CoSi, NbP, NbAs, TaAs and ScAs, but on r²SCAN's bands not in Fe₂VAl.", "Doping only moves the Fermi level in the static crystal's bands, which is crude at 10²¹ per cm³. Phonon drag and polarons are left out, and whether the crystal can be so doped or so heated isn't calculated."], "caution": "Some of these results are doubtful; see the notes after them.", "structure": {"cell": {"a": 6.308, "b": 4.025, "c": 9.52}, "sites": [["Sc", "4c", 0.239, 0.25, 0.3179], ["Rh", "4c", 0.0838, 0.25, 0.5991], ["Si", "4c", 0.2324, 0.25, 0.0284], ["Si", "4c", 0.4556, 0.25, 0.6579]], "relaxed_in": "r²SCAN", "starting_structure": "a measured one from the Crystallography Open Database"}, "values": {"net_doping_per_cm3": [1e+18, 1e+19, 1e+20, 1e+21], "seebeck_coefficient_microvolt_per_K": {"300 K": [2, 2, 3, 8], "600 K": [6, 7, 7, 10], "900 K": [9, 9, 9, 9]}, "seebeck_coefficient_with_scattering_by_density_of_states_microvolt_per_K": {"300 K": [-4, -4, -3, 17], "600 K": [12, 12, 12, 23], "900 K": [19, 19, 19, 25]}, "seebeck_coefficient_by_axis_microvolt_per_K": {"a": {"300 K": [-3, -3, -2, 11], "600 K": [-2, -2, -1, 15], "900 K": [2, 2, 3, 14]}, "b": {"300 K": [5, 5, 5, 8], "600 K": [11, 11, 11, 10], "900 K": [14, 14, 14, 10]}, "c": {"300 K": [2, 2, 2, -2], "600 K": [-2, -2, -2, -9], "900 K": [-4, -4, -5, -11]}}, "conductivity_over_relaxation_time_1e18_per_ohm_m_s": {"300 K": [120, 120, 120, 120], "600 K": [120, 120, 120, 120], "900 K": [120, 120, 120, 120]}, "conductivity_over_relaxation_time_by_axis_1e18_per_ohm_m_s": {"a": {"300 K": [100, 100, 100, 97], "600 K": [96, 97, 97, 93], "900 K": [92, 92, 92, 89]}, "b": {"300 K": [240, 240, 240, 220], "600 K": [240, 240, 240, 220], "900 K": [240, 240, 240, 230]}, "c": {"300 K": [30, 30, 30, 29], "600 K": [30, 30, 30, 30], "900 K": [30, 30, 30, 31]}}, "undoped_seebeck_coefficient_microvolt_per_K": {"300 K": 2, "600 K": 6, "900 K": 9}, "undoped_seebeck_coefficient_with_scattering_by_density_of_states_microvolt_per_K": {"300 K": -4, "600 K": 12, "900 K": 18}, "undoped_seebeck_coefficient_by_axis_microvolt_per_K": {"a": {"300 K": -3, "600 K": -2, "900 K": 2}, "b": {"300 K": 5, "600 K": 11, "900 K": 14}, "c": {"300 K": 2, "600 K": -2, "900 K": -4}}, "undoped_conductivity_over_relaxation_time_1e18_per_ohm_m_s": {"300 K": 120, "600 K": 120, "900 K": 120}, "undoped_conductivity_over_relaxation_time_by_axis_1e18_per_ohm_m_s": {"a": {"300 K": 100, "600 K": 96, "900 K": 92}, "b": {"300 K": 240, "600 K": 240, "900 K": 240}, "c": {"300 K": 30, "600 K": 30, "900 K": 30}}, "undoped_carriers_of_each_sign_per_cm3": {"300 K": 8.4e+20, "600 K": 8.8e+20, "900 K": 9.8e+20}, "fermi_level_above_the_conduction_band_bottom_eV": {"300 K": [0.27, 0.28, 0.28, 0.37], "600 K": [0.27, 0.28, 0.28, 0.36], "900 K": [0.27, 0.27, 0.28, 0.36]}, "conductivity_mass_in_electron_masses": {"300 K": [0.46, 0.46, 0.47, 0.55], "600 K": [0.49, 0.49, 0.5, 0.6], "900 K": [0.55, 0.55, 0.56, 0.66]}, "seebeck_mass_in_electron_masses": {"300 K": [1.0, 1.0, 1.0, 0.84], "600 K": [1.0, 1.0, 1.0, 0.93], "900 K": [1.0, 1.0, 1.0, 0.98]}, "overlap_of_these_bands_eV": 0.54}, "ground_state": {"method": "r²SCAN", "program": "dft", "energy_above_hull_meV_per_atom": 0, "magnetic_order": "none"}, "notes_on_the_results": {"notes": ["The undoped crystal's own electrons and holes change the coefficient by 10 μV/K or more up to 10²¹ per cm³ at 300 K, up to 10²¹ at 600 K and up to 10²¹ at 900 K, and the second set's often at heavier doping and lower temperature too. Those values, of which some even have their sign reversed, hang on the overlap, and on giving electrons and holes the same relaxation time. HSE06 gives these bands no gap.", "The bands have an overlap of 0.54 eV, against an overlap of 0.56 eV without spin–orbit coupling. A narrow gap or an overlap can change much with the method, and these results with it.", "Within 0.3 eV of their bottom, the conduction bands have minima at a point near k = (0.27, 0.04, 0) (2 valleys) and at the zone-boundary point k = (0.5, 0, 0.5) (one valley, shared by 2 bands, 0.14 eV higher). Here k is in the reciprocal axes of the conventional cell. Valleys with a barrier of under 15 meV between them count as one. Where two bands cross, the interpolation can make the crossing look like a valley.", "The sums count the calculated bands' states within 1.2 eV of the band edges, with BoltzTraP2's limit on the Fermi function's argument (fd._FD_XMAX) set to 60. For the second set, our script finds the mean squared velocity at each energy in bins of 0.005 meV, on up to eight randomly shifted k-meshes.", "BoltzTraP2 interpolated the bands from 1,559 k-points that symmetry leaves distinct, and misses further points near the edges by about 3 meV. The crystal's lattice planes lie up to 9.5 Å apart, so each k-point near a band edge was put on a line of 12 across the zone, at right angles to those planes. As a check, the sums were repeated with lines of half as many, and with a Fourier series that is smoother from one line to the next, and on a coarser mesh of the interpolated bands, each time with other random shifts. That changes the given tables of Seebeck coefficients and conductivities by 1% or less, with a coefficient's size taken as at least 86 μV/K and at most 500.", "If the real crystal has a gap, even HSE06 may leave it too narrow or closed, since the structure was relaxed without one, which can move the bonds that set it.", "The undoped values hang on the overlap, and the coefficient above all on the assumption that electrons and holes have the same relaxation time. At 300 K the two sets disagree even in its sign, so the bands alone don't settle it.", "No doping that was calculated gives the coefficient the carriers' own sign, so they have no power factor."]}, "run_times": {"this_property": ["r²SCAN+SOC single point with band energies, 10 runs (16 atoms, 210 k-points): from 37 s (bands at 40 k-points) to 11 min (bands at 220 k-points) on 16 vCPUs, summing to 26 min.", "BoltzTraP2, band interpolation and Boltzmann transport, 4 runs (16 atoms, 16 bands): from 37 s to 74 s (both of those: 1,559 irreducible k-points) on 4 vCPUs (AMD EPYC), summing to 3.5 min.", "BoltzTraP2, band interpolation and search for valleys (16 atoms, 16 bands, 684 irreducible k-points): 13 s on 4 vCPUs (AMD EPYC).", "Together these used 7.2 vCPU-hours."]}}